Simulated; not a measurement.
{"formula": "Y3GaS6", "space_group": "Cmc2_1", "property": "lattice thermal conductivity", "of": {"temperature_K": 600}, "method": {"name": "the phonons' Boltzmann equation with three-phonon, four-phonon and isotope scattering, and wave-like tunnelling between branches, on forces from r²SCAN", "program": "The DFT code, phono3py 4.13 and FourPhonon 1.3, with our own scripts for the force constants", "known_error": "In our test of r²SCAN near 300 K on 44 crystals that are bonded in three dimensions, it lay typically 13% above single crystals' measured values and 50% above polycrystals', and one in ten was off by a factor of 2."}, "notes": ["The crystal is taken as perfectly ordered, and any mixing of its elements on one kind of site, as in a solid solution, would usually lower the conductivity, and greatly if their masses differ widely.", "The conductivity is a mean over directions, for the perfect lattice as it is at 0 K, whether or not that survives to this temperature.", "The force constants were fitted to the forces in 70 randomly displaced supercells, with Born charges found by perturbation theory with r²SCAN.", "The strongest bonds set the cubic forces' share, which says little of a loosely held atom.", "The carriers' medians are weighted by the heat that each mode carries, and that of the free path needn't be the product of the other two. These medians follow whichever modes still carry the heat, so more scattering can raise them.", "Branches are counted from the lowest at each wavevector.", "The phonons' mesh has 270 wavevectors, and a listed mode's share of the heat is that of all its equivalent wavevectors together. The modes nearest Γ also stand for the longer waves that the mesh misses, so their shares, and those of the lowest frequencies, depend on the mesh.", "Tunnelling between branches is in the conductivity, and is left out of the shares of the heat and of the medians.", "The grains' walls are taken to scatter every phonon. The values by axis within one grain have the bulk crystal's tunnelling.", "An element's sites are numbered in the order in which the structure lists them.", "Wavevectors q are in the reciprocal axes of the conventional cell.", "The remaining notes are on the crystal's structure and ground state.", "The gap in r²SCAN is typically 20 to 30% too narrow, by our tests."], "structure": {"cell": {"a": 10.694, "b": 13.287, "c": 6.451}, "sites": [["Y", "4a", 0, 0.0984, 0], ["Y", "8b", 0.185, 0.4002, 0.0875], ["Ga", "4a", 0, 0.2996, 0.6251], ["S", "4a", 0, 0.2832, 0.2758], ["S", "4a", 0, 0.459, 0.7691], ["S", "8b", 0.1626, 0.03, 0.2928], ["S", "8b", 0.1647, 0.2331, 0.8025]], "relaxed_in": "r²SCAN", "starting_structure": "a calculated one from the Materials Project"}, "values": {"conductivity_W_per_m_K": 1.8, "conductivity_by_axis_W_per_m_K": {"a": 2.0, "b": 1.5, "c": 2.1}, "isotopically_pure_conductivity_W_per_m_K": 1.8, "conductivity_in_100_nm_grains_W_per_m_K": 1.4, "conductivity_by_axis_within_one_100_nm_grain_W_per_m_K": {"a": 1.5, "b": 1.2, "c": 1.6}, "frequency_below_which_heat_is_carried_in_100_nm_grains_cm-1": {"50%": 52, "90%": 129}, "percent_of_heat_by_the_lowest_three_branches_in_100_nm_grains": 75, "lattice_thermal_diffusivity_mm2_per_s": 1.0, "isochoric_heat_capacity_MJ_per_m3_K": 1.76, "heat_carriers": {"median_free_path_nm": 24, "median_speed_km_per_s": 2.8, "median_lifetime_ps": 7.3, "percent_of_heat_capacity_that_carries_half_the_heat": 0.53}, "frequency_below_which_heat_is_carried_cm-1": {"50%": 46, "90%": 107}, "percent_of_heat_by_frequency_cm-1": {"0 to 40": 39, "40 to 60": 31, "60 to 80": 14, "80 to 100": 4, "100 to 120": 3, "120 to 140": 2, "140 to 160": 1, "over 160": 5}, "percent_of_heat_by_branch": {"1": 19, "2": 32, "3": 31, "4": 3, "5": 2, "6": 1, "7 to 60": 13}, "modes_that_carry_the_most_heat": [{"branch": 3, "at": "q = (0, 0, 1/9)", "equivalent_wavevectors": 2, "frequency_cm-1": 34, "speed_km_per_s": 5.9, "lifetime_ps": 26, "percent_of_heat": 5.9}, {"branch": 3, "at": "q = (1/5, 0, 0)", "equivalent_wavevectors": 2, "frequency_cm-1": 38, "speed_km_per_s": 5.8, "lifetime_ps": 24, "percent_of_heat": 5.9}, {"branch": 2, "at": "q = (1/5, 0, 1/9)", "equivalent_wavevectors": 4, "frequency_cm-1": 29, "speed_km_per_s": 3.4, "lifetime_ps": 31, "percent_of_heat": 4.5}, {"branch": 3, "at": "q = (1/5, 0, 1/9)", "equivalent_wavevectors": 4, "frequency_cm-1": 47, "speed_km_per_s": 5.2, "lifetime_ps": 10, "percent_of_heat": 3.5}, {"branch": 2, "at": "q = (0, 1/3, 1/9)", "equivalent_wavevectors": 4, "frequency_cm-1": 33, "speed_km_per_s": 3.3, "lifetime_ps": 19, "percent_of_heat": 3.3}, {"branch": 2, "at": "q = (1/5, 1/3, 1/9)", "equivalent_wavevectors": 8, "frequency_cm-1": 37, "speed_km_per_s": 2.9, "lifetime_ps": 13, "percent_of_heat": 3.0}, {"branch": 2, "at": "q = (1/5, 1/3, 0)", "equivalent_wavevectors": 4, "frequency_cm-1": 34, "speed_km_per_s": 3.2, "lifetime_ps": 19, "percent_of_heat": 3.0}, {"branch": 3, "at": "q = (0, 1/3, 0)", "equivalent_wavevectors": 2, "frequency_cm-1": 45, "speed_km_per_s": 5.2, "lifetime_ps": 9.2, "percent_of_heat": 2.6}], "heat_capacity_weighted_anharmonic_linewidth_percent_of_frequency": 3.4, "cubic_forces_at_classical_thermal_displacements_percent_of_harmonic": 26, "four_phonon_percent_of_heat_carrying_phonons_scattering": 8, "tunnelling_percent_of_conductivity": 18}, "ground_state": {"method": "r²SCAN", "program": "dft", "energy_above_hull_meV_per_atom": 0, "magnetic_order": "none"}, "notes_on_the_results": {"notes": ["The conductivity would be 8% higher without four-phonon scattering, and unchanged in the relaxation-time approximation.", "Our own correction for the longest sound waves, which phono3py's mesh samples poorly, gives 14% of the conductivity.", "Tunnelling isn't calculated again for the mean values without four-phonon scattering, with one isotope of each element and in grains, but is held at 0.34 W/(m K).", "By the fitted force constants, the lowest optical mode at Γ is 83 cm⁻¹, with 46% of its kinetic energy on Y (33% on Y2 and 13% on Y1), 31% on Ga and 24% on S (14% on S4); and the lowest mode of the waves that double the cell, at q = (1/2, 1/2, 0), is 51 cm⁻¹, moving the atoms mostly along c, with 45% of its kinetic energy on Y (43% on Y2), 37% on S (11% on S4 and 11% on S2) and 18% on Ga.", "A separate calculation of its harmonic spectrum, by frozen waves, found no imaginary mode at its own wavevectors."]}, "run_times": {"this_property": ["Drawing of randomly displaced supercells: 2 s on 4 vCPUs (Intel Xeon).", "r²SCAN single point, 74 runs: from 9 s (80 atoms, 3 k-points) to 41 s (100 atoms, 2×2×2 k-mesh) on 16 vCPUs, summing to 24 min.", "r²SCAN DFPT permittivity and Born charges with their ground state (20 atoms, 48 k-points, further k-points of its own for the field's response): 32 s on 16 vCPUs (AMD EPYC).", "phono3py and FourPhonon, phonon Boltzmann transport with three-phonon scattering and randomly sampled four-phonon processes, after a fit of force constants to given forces (20 atoms, 270 three-phonon q-points): 7.2 min on 16 vCPUs (AMD EPYC).", "Together these used 8.4 vCPU-hours."]}}